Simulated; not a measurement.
{"material": "amorphous SiO₂/largely crystalline HfO₂ with an oxide layer of 75% Sm and 25% Ti", "family": "dipole layers between amorphous silica and largely crystalline hafnia", "design": {"dopant": "Ti", "codopant": "Sm", "share": 75}, "added_cations_1e14_per_cm2": {"Sm": 5.44, "Ti": 1.81}, "method": "Learned potentials made this structure. NEP89 quenched the two films, and PET-MAD relaxed them, and then, with every mass set to 25 u, melted the middle of the stack at 5000 K, held it at 3200 K for 4.5 ps, cooled it to 1400 K in 9 ps and then to 100 K, and relaxed it. r²SCAN in our DFT code at 500 eV (PAW, Γ point, dipole correction) then relaxed it for up to 12 steps, towards 0.12 eV/Å. Atoms tagged 0 stayed where the potentials put them, and those tagged 2 moved as one body. The undoped stacks' and crystalline oxides' values were calculated beforehand in our DFT code, with the same PAW files. A threshold shift is the vacuum step of a blank, which is the same stack with a layer of HfO₂, less this stack's. The learned potential is poor for open 4f shells, so it melted Y in place of Sm, and only the DFT relaxation tells the two apart. There Sm is trivalent, with its 4f electrons held in the core, so their levels are left out of the gap.", "check_against_measurements": "This method missed its check: for six elements, differences between mean shifts were 0.32 V off, where 0.25 was allowed and predicting no change gives 0.44. That supports a large change's direction, and not its size. The other quantities are unchecked. No measured shift was compared for Sm. Measured with Ti alone, in other stacks: about +0.25 V for 1 nm of its oxide (Maeng et al., Applied Physics Letters 96, 082905, 2010).", "limits": "There is no silicon channel, gate metal or fixed charge, and the layer was put at the interface by hand. The potentials have no explicit long-range electrostatics. PET-MAD's energies favour large dipoles more than r²SCAN's do, so it probably exaggerates differences between layers. The slab's free faces can set its gap. The melt's height is fixed by an assumed volume for each oxide, which the added thickness mostly repeats.", "note": "This is one small glass. Its step scatters from glass to glass by 0.6 to 1.2 V, depending on the layer, so only the mean of many is a prediction. A state's shares are as our DFT code divides it among the atoms, and another division would give other shares.", "caution": "Some of these results are doubtful; see the notes after them.", "zero_of_the_shifts": "The blank only adds HfO₂ to HfO₂, which should shift nothing, yet its vacuum step lies 0.26 ± 0.05 V from that of the stack with no layer, for an unknown cause. So the zero of these shifts is unsure by about that much, and those from the blank were mostly more negative than the measured ones.", "threshold_shift_of_all_cells_V": {"mean": -0.375, "standard_error": 0.073, "cells": 128, "mean_from_the_stack_with_no_layer": -0.11}, "r2SCAN": {"vacuum_step_hafnia_less_silica_eV": -1.708, "slab_gap_eV": 3.769, "highest_filled_state_shares": {"O": 0.95, "Si": 0.0, "Hf": 0.02, "Ti": 0.0, "Sm": 0.02}, "lowest_empty_state_shares": {"O": 0.28, "Si": 0.0, "Hf": 0.12, "Ti": 0.57, "Sm": 0.03}, "threshold_shift_V": 0.701, "largest_force_left_eV_per_angstrom": 0.098, "dopants": {"Sm": {"effective_coordination_number": 5.26, "oxygen_bond_angstrom": 2.324, "share_of_its_oxygens_on_Si": 0.35, "share_of_its_oxygens_on_Hf": 0.65}, "Ti": {"effective_coordination_number": 4.42, "oxygen_bond_angstrom": 1.888, "share_of_its_oxygens_on_Si": 0.55, "share_of_its_oxygens_on_Hf": 0.45}}, "Si_O_Si_bridges": 42, "oxygens_on_one_Si": 12, "O_O_bonds": 0}, "structure_from_the_learned_potentials": {"cell_angstrom": [10.5, 10.5, 29.0], "elements": "O Si O Si O O O O O O Si O Si O O O O Si O Si O O O Si O O Si O O O O Si Si Si O O Si O Si O O O O O O O Si Si Si O Si O Si Si O Si O O O O Si O Si Si O O O O O O Si O O Hf O O Hf Hf Hf Hf O Hf O O Hf O Hf Hf Hf Hf O Hf O O O Hf O O Hf Hf O O O O O O O O O O O Hf Hf O O O O O Hf O Hf Hf O Hf Hf O O O Hf O O O O O O O Hf O O O O O O O O O Ti Sm Sm Ti Sm Sm O O Sm O O O Sm O O O O O O", "tags": "011100111010010010100100011001100000111000110001110100000111101111111011211212222112122221111221122112222122121211212221211211122221121111121211111111111111111111111", "positions_angstrom": [[3.092, 1.121, 7.47], [3.028, 6.01, 14.117], [5.575, 5.902, 9.188], [7.38, 8.456, 10.838], [2.183, 6.984, 5.678], [3.866, 6.94, 7.719], [1.784, 2.055, 9.653], [0.151, 6.751, 10.495], [0.931, 9.617, 11.34], [9.058, 6.115, 8.388], [2.4, 9.695, 10.681], [5.565, 9.463, 7.311], [1.804, 0.98, 8.435], [0.921, 4.821, 11.973], [3.583, 2.873, 5.655], [0.832, 9.074, 6.317], [10.292, 4.321, 9.331], [8.568, 6.41, 6.877], [2.098, 10.011, 9.123], [7.041, 9.083, 7.873], [3.903, 4.361, 7.952], [1.469, 6.534, 13.97], [1.005, 6.893, 7.99], [4.42, 4.039, 6.438], [9.868, 6.897, 5.988], [7.442, 6.814, 10.932], [7.145, 1.806, 14.454], [9.535, 0.22, 5.309], [8.294, 2.97, 7.938], [1.577, 2.333, 12.343], [3.183, 0.545, 11.293], [8.001, 0.454, 5.841], [0.483, 0.132, 6.043], [3.167, 1.306, 5.864], [6.786, 10.088, 5.104], [8.024, 4.979, 6.254], [3.973, 4.686, 11.469], [9.573, 3.067, 12.67], [8.772, 1.866, 11.992], [7.524, 7.674, 7.119], [7.779, 2.079, 5.663], [0.487, 0.898, 7.49], [6.704, 8.893, 9.441], [9.484, 0.461, 12.374], [7.997, 10.326, 7.371], [5.934, 3.531, 6.645], [3.774, 6.914, 6.074], [8.832, 3.503, 9.4], [2.567, 2.042, 11.099], [3.32, 8.505, 11.205], [7.532, 3.424, 6.587], [5.558, 5.039, 11.576], [3.947, 5.738, 8.826], [5.308, 9.598, 5.714], [4.627, 8.132, 5.363], [0.841, 7.464, 6.466], [4.285, 0.281, 5.297], [8.446, 2.175, 15.402], [6.473, 0.381, 14.918], [8.833, 9.155, 10.626], [0.6, 3.525, 12.861], [4.343, 5.45, 5.61], [0.002, 6.005, 9.082], [6.577, 5.538, 10.393], [7.646, 4.4, 10.056], [3.366, 4.973, 12.922], [3.767, 3.125, 11.109], [3.233, 5.556, 10.26], [8.827, 2.174, 10.386], [1.712, 0.873, 5.232], [9.909, 9.524, 11.778], [7.364, 1.802, 12.825], [3.74, 3.174, 21.89], [7.596, 6.6, 19.514], [9.452, 5.851, 13.366], [8.94, 8.42, 23.844], [9.937, 8.356, 17.205], [10.237, 3.169, 23.472], [2.326, 8.422, 22.372], [4.989, 3.17, 23.474], [6.46, 10.17, 22.082], [6.374, 9.718, 16.525], [6.114, 3.008, 14.872], [8.989, 6.669, 21.887], [8.125, 10.104, 19.378], [8.94, 1.422, 23.844], [10.237, 6.669, 23.472], [10.238, 10.169, 23.473], [7.574, 1.42, 22.369], [10.363, 5.674, 15.38], [5.794, 6.909, 18.769], [6.364, 2.979, 19.228], [2.32, 1.474, 20.326], [8.989, 10.169, 21.887], [3.691, 8.423, 23.848], [9.37, 3.321, 19.619], [8.75, 6.98, 18.1], [3.69, 4.926, 23.848], [2.324, 4.923, 22.373], [4.096, 6.499, 19.783], [7.553, 8.439, 20.308], [0.881, 4.92, 23.895], [3.69, 1.423, 23.847], [8.94, 4.921, 23.845], [1.212, 6.672, 22.084], [2.566, 5.005, 20.23], [8.991, 3.17, 21.886], [6.134, 8.419, 23.892], [2.42, 1.719, 15.932], [6.462, 3.169, 22.084], [9.984, 9.324, 19.184], [4.988, 10.169, 23.474], [2.741, 10.262, 16.125], [6.095, 10.015, 18.695], [6.133, 1.42, 23.895], [3.419, 8.43, 20.1], [1.211, 3.17, 22.085], [1.212, 10.172, 22.084], [7.575, 4.92, 22.369], [5.029, 4.417, 19.663], [2.324, 1.421, 22.373], [1.475, 5.233, 18.203], [3.05, 9.94, 14.257], [7.574, 8.42, 22.369], [4.355, 10.243, 19.694], [7.688, 4.673, 20.231], [6.633, 8.0, 15.612], [3.74, 10.171, 21.889], [4.988, 6.669, 23.473], [6.461, 6.669, 22.082], [3.74, 6.673, 21.888], [0.29, 4.284, 16.857], [7.82, 1.56, 20.089], [0.882, 8.42, 23.896], [9.488, 7.646, 15.411], [4.947, 1.71, 19.993], [3.41, 3.128, 19.797], [8.277, 9.787, 17.349], [2.731, 3.594, 17.976], [0.882, 1.419, 23.896], [3.137, 0.134, 18.24], [6.133, 4.919, 23.894], [0.045, 4.818, 19.545], [4.442, 9.135, 16.574], [0.863, 9.897, 16.824], [9.787, 8.286, 12.808], [7.267, 3.885, 16.284], [4.417, 9.054, 12.956], [4.113, 3.267, 16.165], [0.274, 6.495, 12.355], [1.08, 0.234, 19.023], [4.763, 6.841, 16.449], [8.068, 3.499, 18.042], [6.674, 8.796, 12.274], [7.981, 7.454, 13.906], [0.689, 3.807, 14.46], [8.418, 5.071, 15.598], [0.751, 6.767, 17.017], [0.177, 2.31, 16.124], [10.359, 1.928, 18.514], [5.686, 2.452, 17.485], [3.248, 5.252, 15.535], [4.139, 7.196, 14.156], [3.181, 6.441, 18.073], [5.84, 4.942, 16.595]]}, "structure_after_r2SCAN": {"cell_angstrom": [10.5, 10.5, 29.0], "elements": "O Si O Si O O O O O O Si O Si O O O O Si O Si O O O Si O O Si O O O O Si Si Si O O Si O Si O O O O O O O Si Si Si O Si O Si Si O Si O O O O Si O Si Si O O O O O O Si O O Hf O O Hf Hf Hf Hf O Hf O O Hf O Hf Hf Hf Hf O Hf O O O Hf O O Hf Hf O O O O O O O O O O O Hf Hf O O O O O Hf O Hf Hf O Hf Hf O O O Hf O O O O O O O Hf O O O O O O O O O Ti Sm Sm Ti Sm Sm O O Sm O O O Sm O O O O O O", "tags": "011100111010010010100100011001100000111000110001110100000111101111111011211212222112122221111221122112222122121211212221211211122221121111121211111111111111111111111", "positions_angstrom": [[3.092, 1.121, 7.47], [3.124, 6.176, 14.016], [5.594, 5.882, 9.165], [7.471, 8.471, 10.783], [2.183, 6.984, 5.678], [3.866, 6.94, 7.719], [1.799, 2.047, 9.664], [0.17, 6.768, 10.435], [1.0, 9.61, 11.33], [9.058, 6.115, 8.388], [2.445, 9.687, 10.632], [5.565, 9.463, 7.311], [1.804, 0.98, 8.435], [1.037, 4.837, 11.895], [3.583, 2.873, 5.655], [0.832, 9.074, 6.317], [10.34, 4.326, 9.268], [8.568, 6.41, 6.877], [2.101, 10.006, 9.091], [7.041, 9.083, 7.873], [3.903, 4.361, 7.952], [1.571, 6.679, 13.835], [1.005, 6.893, 7.99], [4.42, 4.039, 6.438], [9.868, 6.897, 5.988], [7.464, 6.827, 10.91], [7.156, 2.016, 14.29], [9.535, 0.22, 5.309], [8.294, 2.97, 7.938], [1.66, 2.348, 12.365], [3.23, 0.547, 11.257], [8.001, 0.454, 5.841], [0.483, 0.132, 6.043], [3.167, 1.306, 5.864], [6.786, 10.088, 5.104], [8.024, 4.979, 6.254], [4.024, 4.694, 11.469], [9.683, 3.062, 12.641], [8.873, 1.89, 11.919], [7.524, 7.674, 7.119], [7.779, 2.079, 5.663], [0.487, 0.898, 7.49], [6.712, 8.907, 9.436], [9.515, 0.452, 12.29], [7.997, 10.326, 7.371], [5.934, 3.531, 6.645], [3.774, 6.914, 6.074], [8.877, 3.522, 9.365], [2.607, 2.051, 11.093], [3.408, 8.525, 11.118], [7.532, 3.424, 6.587], [5.612, 5.036, 11.557], [3.947, 5.738, 8.826], [5.308, 9.598, 5.714], [4.627, 8.132, 5.363], [0.841, 7.464, 6.466], [4.285, 0.281, 5.297], [8.431, 2.318, 15.283], [6.366, 0.653, 14.75], [8.928, 9.141, 10.498], [0.693, 3.581, 12.828], [4.343, 5.45, 5.61], [0.017, 6.0, 9.044], [6.612, 5.54, 10.362], [7.703, 4.407, 10.06], [3.468, 4.999, 12.949], [3.813, 3.13, 11.113], [3.268, 5.566, 10.276], [8.946, 2.192, 10.326], [1.712, 0.873, 5.232], [9.959, 9.517, 11.695], [7.428, 1.906, 12.682], [4.031, 3.495, 21.786], [7.689, 6.916, 19.423], [9.582, 5.844, 13.284], [9.231, 8.742, 23.741], [9.998, 8.575, 17.039], [10.528, 3.49, 23.369], [2.617, 8.743, 22.268], [5.28, 3.491, 23.37], [6.752, 10.491, 21.978], [6.476, 10.014, 16.385], [6.214, 3.3, 14.642], [9.28, 6.99, 21.783], [8.251, 10.411, 19.196], [9.231, 1.744, 23.74], [10.528, 6.99, 23.368], [10.529, 10.49, 23.37], [7.865, 1.741, 22.265], [10.504, 5.832, 15.302], [5.883, 7.263, 18.702], [6.576, 3.297, 19.075], [2.639, 1.737, 20.229], [9.28, 10.49, 21.783], [3.982, 8.744, 23.744], [9.558, 3.603, 19.526], [8.754, 7.256, 17.948], [3.982, 5.248, 23.745], [2.616, 5.244, 22.269], [4.19, 6.854, 19.677], [7.726, 8.761, 20.199], [1.172, 5.241, 23.791], [3.982, 1.744, 23.743], [9.232, 5.242, 23.741], [1.503, 6.993, 21.98], [2.783, 5.313, 20.14], [9.282, 3.491, 21.782], [6.425, 8.74, 23.789], [2.507, 1.905, 15.811], [6.753, 3.49, 21.98], [10.024, 9.475, 19.037], [5.279, 10.49, 23.37], [2.801, 10.473, 16.022], [6.224, 10.3, 18.563], [6.424, 1.741, 23.791], [3.424, 8.786, 20.053], [1.502, 3.491, 21.981], [1.503, 10.493, 21.981], [7.866, 5.241, 22.265], [5.231, 4.736, 19.471], [2.615, 1.742, 22.269], [1.627, 5.482, 18.092], [2.977, 10.038, 14.172], [7.865, 8.742, 22.266], [4.509, 10.595, 19.593], [7.905, 4.977, 20.104], [6.766, 8.285, 15.548], [4.031, 10.492, 21.785], [5.279, 6.99, 23.369], [6.752, 6.99, 21.978], [4.031, 6.994, 21.785], [0.447, 4.484, 16.802], [8.001, 1.867, 19.988], [1.174, 8.741, 23.793], [9.587, 7.775, 15.28], [5.169, 2.033, 19.811], [3.626, 3.454, 19.692], [8.402, 10.125, 17.168], [2.916, 3.863, 17.887], [1.174, 1.74, 23.793], [3.308, 0.381, 18.119], [6.424, 5.24, 23.791], [0.265, 5.074, 19.478], [4.56, 9.438, 16.41], [0.93, 10.145, 16.759], [9.811, 8.272, 12.702], [7.377, 4.055, 16.154], [4.527, 9.326, 12.849], [4.2, 3.471, 15.948], [0.355, 6.525, 12.265], [1.256, 0.328, 19.094], [4.863, 7.115, 16.349], [8.291, 3.733, 17.9], [6.832, 8.88, 12.218], [7.965, 7.389, 13.813], [0.783, 3.934, 14.408], [8.558, 5.242, 15.49], [0.817, 6.998, 16.949], [0.2, 2.397, 16.118], [10.513, 2.096, 18.559], [5.953, 2.739, 17.301], [3.259, 5.527, 15.5], [4.262, 7.332, 13.984], [3.245, 6.805, 17.998], [6.001, 5.182, 16.423]]}, "notes_on_the_results": {"known_limit": "Where our DFT code holds a lanthanide's 4f shell in the core, it uses pslibrary's PAW files with an added f projector. That projector was set by agreement with VASP, so a repeat in VASP isn't wholly independent. "}, "run_times": ["melt and quench of 2 cells with the learned potential PET-MAD, 64 runs (165 atoms): 2,816 to 5,030 s each on 4 vCPUs (AMD EPYC, Intel Xeon).", "r²SCAN relaxation in our DFT code, 128 runs (165 atoms): 167 to 1,316 s each on 16 vCPUs (AMD EPYC, Intel Xeon).", "HSE06 single point in our DFT code, 4 runs (165 atoms): 504 to 948 s each on 16 vCPUs (AMD EPYC, Intel Xeon)."]}